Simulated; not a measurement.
{"formula": "LiSr2SiO4F", "space_group": "P2_1/m", "property": "infrared spectrum", "method": {"name": "r²SCAN, from the harmonic vibrations at Γ and the Born charges", "program": "dft", "known_error": "In our tests of r²SCAN on 200 measured infrared and Raman lines of 41 crystals, half of the frequencies were within 1.6% and nine in ten within 7%, soft ones worst, but no intensity was compared with a measurement."}, "notes": ["By symmetry, the optical modes are 15Ag + 9Bg, seen in Raman spectra alone; and 11Au + 16Bu, seen in infrared spectra alone.", "Only a few kinds of bond are examined in naming a mode's motion, so it may also stretch others.", "The lines are at their harmonic, transverse frequencies. Stability away from Γ wasn't calculated. Intensities are areas, averaged over directions and for a mole of the formula as it's written. A relative one has the largest as 100, and is null where symmetry forbids the line. Brackets give the direction of the field that is absorbed. Only the main shares of the kinetic energy are given.", "The remaining notes are on the crystal's structure and ground state.", "The gap in r²SCAN is typically 20 to 30% too narrow, by our tests."], "values": {"infrared_active_lines": 27, "strongest_line_cm-1": 985, "its_intensity_km_per_mol": 794, "total_intensity_km_per_mol": 4620, "highest_polar_longitudinal_frequency_cm-1": 1054, "lines": [{"frequency_cm-1": 52, "symmetry": "Au (∥ b)", "relative_intensity": 4, "raman_active": false, "kinetic_energy": "O 49%, Sr 35%, F 16%"}, {"frequency_cm-1": 86, "symmetry": "Ag", "relative_intensity": null, "raman_active": true, "kinetic_energy": "Sr 96%"}, {"frequency_cm-1": 87, "symmetry": "Bg", "relative_intensity": null, "raman_active": true, "kinetic_energy": "Sr 78%, O 20%"}, {"frequency_cm-1": 113, "symmetry": "Ag", "relative_intensity": null, "raman_active": true, "kinetic_energy": "Sr 77%, O 21%"}, {"frequency_cm-1": 117, "symmetry": "Bu (⊥ b)", "relative_intensity": 32, "raman_active": false, "kinetic_energy": "Sr 51%, O 35%"}, {"frequency_cm-1": 117, "symmetry": "Au (∥ b)", "relative_intensity": 8, "raman_active": false, "kinetic_energy": "O 64%, F 18%, Sr 16%"}, {"frequency_cm-1": 119, "symmetry": "Bg", "relative_intensity": null, "raman_active": true, "kinetic_energy": "Sr 88%"}, {"frequency_cm-1": 120, "symmetry": "Bu (⊥ b)", "relative_intensity": 4, "raman_active": false, "kinetic_energy": "Sr 65%, O 35%"}, {"frequency_cm-1": 128, "symmetry": "Au (∥ b)", "relative_intensity": 25, "raman_active": false, "kinetic_energy": "Sr 60%, O 32%"}, {"frequency_cm-1": 138, "symmetry": "Bg", "relative_intensity": null, "raman_active": true, "kinetic_energy": "O 80%", "motion": "turns SiO₄ groups"}, {"frequency_cm-1": 143, "symmetry": "Ag", "relative_intensity": null, "raman_active": true, "kinetic_energy": "Sr 92%"}, {"frequency_cm-1": 149, "symmetry": "Bu (⊥ b)", "relative_intensity": 15, "raman_active": false, "kinetic_energy": "Sr 69%, F 16%"}, {"frequency_cm-1": 149, "symmetry": "Ag", "relative_intensity": null, "raman_active": true, "kinetic_energy": "Sr 83%"}, {"frequency_cm-1": 152, "symmetry": "Au (∥ b)", "relative_intensity": 0, "raman_active": false, "kinetic_energy": "F 68%, O 21%"}, {"frequency_cm-1": 163, "symmetry": "Ag", "relative_intensity": null, "raman_active": true, "kinetic_energy": "O 73%, Sr 18%", "motion": "turns SiO₄ groups"}, {"frequency_cm-1": 166, "symmetry": "Au (∥ b)", "relative_intensity": 19, "raman_active": false, "kinetic_energy": "O 43%, F 36%, Sr 19%"}, {"frequency_cm-1": 168, "symmetry": "Bg", "relative_intensity": null, "raman_active": true, "kinetic_energy": "O 79%", "motion": "turns SiO₄ groups"}, {"frequency_cm-1": 178, "symmetry": "Bu (⊥ b)", "relative_intensity": 19, "raman_active": false, "kinetic_energy": "O 36%, Sr 35%, F 22%"}, {"frequency_cm-1": 192, "symmetry": "Bg", "relative_intensity": null, "raman_active": true, "kinetic_energy": "O 80%, Si 15%"}, {"frequency_cm-1": 195, "symmetry": "Au (∥ b)", "relative_intensity": 2, "raman_active": false, "kinetic_energy": "F 65%, O 32%"}, {"frequency_cm-1": 208, "symmetry": "Ag", "relative_intensity": null, "raman_active": true, "kinetic_energy": "O 67%, Si 19%", "motion": "shifts SiO₄ groups"}, {"frequency_cm-1": 209, "symmetry": "Bu (⊥ b)", "relative_intensity": 15, "raman_active": false, "kinetic_energy": "F 36%, Sr 31%, O 27%"}, {"frequency_cm-1": 247, "symmetry": "Bu (⊥ b)", "relative_intensity": 30, "raman_active": false, "kinetic_energy": "O 43%, F 26%, Sr 20%"}, {"frequency_cm-1": 273, "symmetry": "Ag", "relative_intensity": null, "raman_active": true, "kinetic_energy": "O 64%, Si 22%", "motion": "shifts SiO₄ groups"}, {"frequency_cm-1": 283, "symmetry": "Au (∥ b)", "relative_intensity": 0, "raman_active": false, "kinetic_energy": "F 85%"}, {"frequency_cm-1": 293, "symmetry": "Bu (⊥ b)", "relative_intensity": 0, "raman_active": false, "kinetic_energy": "F 70%, O 18%"}, {"frequency_cm-1": 346, "symmetry": "Bu (⊥ b)", "relative_intensity": 0, "raman_active": false, "kinetic_energy": "F 96%"}, {"frequency_cm-1": 348, "symmetry": "Ag", "relative_intensity": null, "raman_active": true, "kinetic_energy": "Li 57%, O 34%"}, {"frequency_cm-1": 352, "symmetry": "Au (∥ b)", "relative_intensity": 1, "raman_active": false, "kinetic_energy": "O 95%", "motion": "bends SiO₄ groups"}, {"frequency_cm-1": 376, "symmetry": "Bu (⊥ b)", "relative_intensity": 37, "raman_active": false, "kinetic_energy": "Li 71%, O 21%"}, {"frequency_cm-1": 378, "symmetry": "Ag", "relative_intensity": null, "raman_active": true, "kinetic_energy": "O 57%, Li 42%", "motion": "bends SiO₄ groups"}, {"frequency_cm-1": 382, "symmetry": "Bg", "relative_intensity": null, "raman_active": true, "kinetic_energy": "O 98%", "motion": "bends SiO₄ groups"}, {"frequency_cm-1": 387, "symmetry": "Bu (⊥ b)", "relative_intensity": 39, "raman_active": false, "kinetic_energy": "Li 76%, O 16%"}, {"frequency_cm-1": 404, "symmetry": "Au (∥ b)", "relative_intensity": 41, "raman_active": false, "kinetic_energy": "Li 88%"}, {"frequency_cm-1": 419, "symmetry": "Bg", "relative_intensity": null, "raman_active": true, "kinetic_energy": "Li 79%, O 15%"}, {"frequency_cm-1": 420, "symmetry": "Bu (⊥ b)", "relative_intensity": 15, "raman_active": false, "kinetic_energy": "O 65%, Li 26%", "motion": "bends SiO₄ groups"}, {"frequency_cm-1": 431, "symmetry": "Ag", "relative_intensity": null, "raman_active": true, "kinetic_energy": "Li 79%, O 16%"}, {"frequency_cm-1": 488, "symmetry": "Au (∥ b)", "relative_intensity": 10, "raman_active": false, "kinetic_energy": "O 64%, Si 29%", "motion": "bends SiO₄ groups"}, {"frequency_cm-1": 505, "symmetry": "Bu (⊥ b)", "relative_intensity": 11, "raman_active": false, "kinetic_energy": "O 62%, Si 32%", "motion": "bends SiO₄ groups"}, {"frequency_cm-1": 514, "symmetry": "Bg", "relative_intensity": null, "raman_active": true, "kinetic_energy": "O 63%, Si 20%, Li 15%", "motion": "bends SiO₄ groups"}, {"frequency_cm-1": 521, "symmetry": "Ag", "relative_intensity": null, "raman_active": true, "kinetic_energy": "O 69%, Si 23%", "motion": "bends SiO₄ groups"}, {"frequency_cm-1": 533, "symmetry": "Bu (⊥ b)", "relative_intensity": 12, "raman_active": false, "kinetic_energy": "O 68%, Si 29%", "motion": "bends SiO₄ groups"}, {"frequency_cm-1": 562, "symmetry": "Ag", "relative_intensity": null, "raman_active": true, "kinetic_energy": "O 72%, Si 21%", "motion": "bends SiO₄ groups"}, {"frequency_cm-1": 864, "symmetry": "Bu (⊥ b)", "relative_intensity": 2, "raman_active": false, "kinetic_energy": "O 98%", "motion": "stretches Si–O symmetrically"}, {"frequency_cm-1": 867, "symmetry": "Ag", "relative_intensity": null, "raman_active": true, "kinetic_energy": "O 99%", "motion": "stretches Si–O symmetrically"}, {"frequency_cm-1": 902, "symmetry": "Au (∥ b)", "relative_intensity": 78, "raman_active": false, "kinetic_energy": "O 56%, Si 44%", "motion": "stretches Si–O antisymmetrically"}, {"frequency_cm-1": 909, "symmetry": "Bg", "relative_intensity": null, "raman_active": true, "kinetic_energy": "O 55%, Si 45%", "motion": "stretches Si–O antisymmetrically"}, {"frequency_cm-1": 914, "symmetry": "Ag", "relative_intensity": null, "raman_active": true, "kinetic_energy": "O 58%, Si 42%", "motion": "stretches Si–O antisymmetrically"}, {"frequency_cm-1": 933, "symmetry": "Bu (⊥ b)", "relative_intensity": 64, "raman_active": false, "kinetic_energy": "O 60%, Si 39%", "motion": "stretches Si–O antisymmetrically"}, {"frequency_cm-1": 982, "symmetry": "Ag", "relative_intensity": null, "raman_active": true, "kinetic_energy": "O 55%, Si 45%", "motion": "stretches Si–O antisymmetrically"}, {"frequency_cm-1": 985, "symmetry": "Bu (⊥ b)", "relative_intensity": 100, "raman_active": false, "kinetic_energy": "O 57%, Si 42%", "motion": "stretches Si–O antisymmetrically"}]}, "structure": {"cell": {"a": 6.547, "b": 5.402, "c": 6.936, "beta": 112.52}, "sites": [["Li", "2e", 0.148, 0.25, 0.8813], ["Sr", "2e", 0.1601, 0.25, 0.3732], ["Sr", "2e", 0.6355, 0.25, 0.8996], ["Si", "2e", 0.6546, 0.25, 0.3347], ["O", "2e", 0.4032, 0.25, 0.1563], ["O", "2e", 0.6601, 0.25, 0.5693], ["O", "4f", 0.2233, 0.5069, 0.7115], ["F", "2a", 0, 0, 0]], "relaxed_in": "r²SCAN", "starting_structure": "a calculated one from the Materials Project"}, "ground_state": {"method": "r²SCAN", "program": "dft", "energy_above_hull_meV_per_atom": 5, "magnetic_order": "none"}, "notes_on_the_results": {"notes": ["The Born charges, as means over directions and each element's atoms, are 1.12 for Li, 2.49 for Sr, 2.70 for Si, −1.87 for O and −1.29 for F. A line's dipole needn't follow from the mean Born charges, since their principal values run from −2.70 to −1.42 for O."]}, "run_times": {"this_property": ["r²SCAN DFPT Γ-point phonons, permittivity and Born charges with their ground state (18 atoms, 48 k-points, further k-points of its own for the field's response): 34 s on 16 vCPUs (AMD EPYC)."]}}